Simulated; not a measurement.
{"series": "B in place of the Si on the dangling bonds in a stack of Si₃N₄ on the polar faces of GaN", "what_changes": "the site", "about": "These values are gathered from the members' own records, and the series may have further members that aren't given here. A pair of members is compared in the methods that have both. The methods disagree on it if two put it in opposite orders, each by more than any stated margin, and it's otherwise too close to tell if one is within that margin. Signs are counted likewise. A percentage is null where the mean size is within the margin. Agreement between methods doesn't show that they're right.", "quantities": [{"quantity": "the energy that passivation takes up, in eV, with atoms exchanged with their elements and the Fermi level at mid-gap in GaN", "methods_and_checks": ["Plane-wave PAW DFT, with waves that fade out about a cutoff of 510 eV and end at 561, the one k-point (¼, ¼, ¼) and 0.01 eV of Gaussian smearing. The meta-GGA r²SCAN and the screened hybrid HSE06 each relaxed all the atoms, at a fixed lattice. The learned potential PET-MAD proposed the forms. Each defect is in its lowest held charge, and a group such as OH is whole unless a note says otherwise. A layer's band edges are calculated apart, in the same functional on a k-mesh, and lined up by the potential at its inner atoms. They are the bulk material's, and lack a thin layer's confinement, though a monolayer's are those of the lone sheet. A crystal's have r²SCAN's shift from spin–orbit coupling, which nothing else has, and a glass's lie in the tails of its bands. Against 10 measured activation energies of H₂'s reaction with dangling bonds and of the H's loss, with zero-point terms, HSE06 was 0.35 eV off on average (16% of their size). That missed our marks, but beat predicting no change between like cases. The others' mean misses were: HISS 0.36 eV (17%), r²SCAN 0.39 eV (18%). At the Si and Ge of a channel, its barriers counted from H₂ in the gas were on average 0.33 eV too low (21%), and its energies to free an H atom 0.48 eV too high (18%). Some of the measured barriers count from H₂ dissolved in the oxide, which could move that first error by 0.1 eV (6%) either way. Those are all in Si, SiGe, SiC or SiO₂, and no other material's, passivant's or step's energy was checked. r²SCAN's anharmonic X–H stretches were on average 2.6% from 12 measured ones, some of them on free surfaces. That failed our check, as it did no better between like cases than predicting no change. Against 10 measured levels of dangling bonds at Si and SiC under SiO₂, HSE06 was 0.58 eV off on average (28% of the gap). That failed our check, as it did no better between like cases than predicting no change. On Si its +1/0 levels were on average 0.31 eV too low (28%), and its 0/−1 levels 0.13 eV too high (12%). On SiC those of a C adatom over a second-layer C, which may not be the measured centre, were 2.01 eV too high (62%). On the hollow site, which was tried afterwards, its +1/0 level was 0.43 eV too low (13%), and its 0/−1 level 0.92 eV too high (28%). Against 46 measured levels of main-group defects in bulk crystals, placed in the middle of such stacks' channels, HSE06 gave a value for 43, and was 0.13 eV off on average (7% of the gap). That missed our marks, but beat predicting no change between like cases. Against 24 measured levels of transition metals placed likewise, HSE06 was 0.18 eV off on average (13% of the gap). That passed our check. Against 9 measured levels in insulators, which are less surely assigned, HSE06 gave a value for 7, and was 0.54 eV off on average (8% of the insulator's calculated gap), mostly too low. That missed our marks, but beat predicting no change between like cases. Against 36 measured valence offsets at insulators, HSE06 was 0.73 eV off on average (36% of their size), mostly too low. That missed our marks, but beat predicting no change between like cases. HSE06's isotropic hyperfine couplings were a median of 22% from 9 measured ones. That missed our marks, but beat predicting no change between like cases. For Si₃N₄ on the polar faces of GaN, the HSE06 barrier for holes from amorphous Si₃N₄ into GaN, at its (0001) face, is 0.10 eV (23%) over the median of 4 laboratories' measurements, which span 1.6 eV. For Si₃N₄ on the polar faces of GaN, the HSE06 barrier for holes from GaN into amorphous Si₃N₄, at its (000-1) face, is 0.51 eV (11% of the latter layer's calculated gap) under the median of 2 laboratories' measurements. At the nitride's K centre (a dangling bond on Si with three N behind it), HSE06 had the neutral's spin on that Si, as measured, at 6 of 6 sites, and the measured negative U at 2 of 6 sites (with no value at 1). The mean of its two levels was 1.22 eV too low (27% of the gap). This is no independent check. "], "members": [{"member": "a dangling bond on Si, backed by three N, at H166, 5.1 Å into the amorphous Si₃N₄ from interface 2, the N face, (000-1), of GaN under Si₃N₄", "HSE06": -1.52, "HISS": -1.43, "r²SCAN": -1.35}, {"member": "a dangling bond on Si, backed by three N, at H168, 1.0 Å into the amorphous Si₃N₄ from interface 2, the N face, (000-1), of GaN under Si₃N₄", "note": "At mid-gap HSE06 has the charge +1 when bare, and 0 with the passivant.", "HSE06": 0.51, "HISS": 0.53, "r²SCAN": 0.36}], "agreement": {"margin": 0.05, "all methods": {"on_each_member's_sign": {"agree": 2, "disagree": 0}, "on_each_pair's_order": {"agree": 1, "disagree": 0}}, "HISS against HSE06": {"on_each_member's_sign": {"agree": 2, "disagree": 0}, "on_each_pair's_order": {"agree": 1, "disagree": 0}, "mean_difference": 0.055, "mean_absolute_difference_as_percent_of_the_mean_size": 5.4, "mean_absolute_difference_in_changes_between_members_as_percent_of_their_mean_size": 3.4}, "r²SCAN against HSE06": {"on_each_member's_sign": {"agree": 2, "disagree": 0}, "on_each_pair's_order": {"agree": 1, "disagree": 0}, "mean_difference": 0.01, "mean_absolute_difference_as_percent_of_the_mean_size": 15.8, "mean_absolute_difference_in_changes_between_members_as_percent_of_their_mean_size": 15.8}}}]}